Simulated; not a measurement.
{"formula": "Sr5Al5Si", "space_group": "P-6m2", "property": "plasma frequency and Fermi velocity", "method": {"name": "r²SCAN", "program": "The DFT code and BoltzTraP2 26.3.1", "known_error": "In our tests on 28 metals, its plasma frequencies missed the measured ones by 13% in the median and were mostly too high, most of all in the magnets Fe and FeSn, at 1.7 and 2.6 times the measured."}, "notes": ["BoltzTraP2 interpolated the bands from 150 irreducible k-points. The sums over the Fermi surface are at 300 K, without spin–orbit coupling. The plasma frequency is Drude's, unscreened. All electrons are taken to have one mean free path λ, which isn't calculated. Correlations that make electrons heavier are left out."], "structure": {"cell": {"a": 5.753, "c": 10.718}, "sites": [["Sr", "1a", 0, 0, 0], ["Sr", "2h", "1/3", "2/3", 0.3197], ["Sr", "2i", "2/3", "1/3", 0.1906], ["Al", "2g", 0, 0, 0.3073], ["Al", "3k", 0.8277, 0.1723, 0.5], ["Si", "1c", "1/3", "2/3", 0]], "relaxed_in": "r²SCAN", "starting_structure": "a calculated one from the Alexandria database"}, "values": {"plasma_frequency_eV": 2.51, "rms_fermi_velocity_1e5_m_per_s": 4.39, "resistivity_times_mean_free_path_1e-16_ohm_m2": 36.0, "lowest_plasma_frequency_eV": 2.39, "highest_plasma_frequency_eV": 2.57, "resistivity_times_mean_free_path_along_best_axis_1e-16_ohm_m2": 34.0, "resistivity_times_mean_free_path_along_worst_axis_1e-16_ohm_m2": 41.0}, "ground_state": {"method": "r²SCAN", "program": "dft", "energy_above_hull_meV_per_atom": 33, "magnetic_order": "none"}, "notes_on_the_results": {"notes": ["The plasma frequency is 2.57 eV in the ab plane and 2.39 along c, with a root mean square of 2.51. On their own k-mesh, these sums have 0.35 states per eV and atom at the Fermi level.", "The resistivity times λ is 34.0 × 10⁻¹⁶ Ω m² in the ab plane and 41.0 along c, with a harmonic mean of 36.0."]}, "run_times": {"this_property": ["r²SCAN single point with band energies (11 atoms, 196 k-points, bands at 30 k-points): 21 s on 4 vCPUs (AMD EPYC).", "r²SCAN single point with band energies, 4 runs (11 atoms, 196 k-points): from 18 s (bands at 76 k-points) to 21 s (bands at 150 k-points) on 16 vCPUs (AMD EPYC), summing to 80 s.", "BoltzTraP2, band interpolation and Boltzmann transport, 3 runs (11 atoms, 4 bands): from 3 s (30 irreducible k-points) to 3 s (150 irreducible k-points) on 4 vCPUs (AMD EPYC), summing to 9 s.", "Together these used 23 vCPU-minutes."]}}